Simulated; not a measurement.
{"formula": "TaNb5Pt2", "space_group": "P-4m2", "property": "optical response and colour of a metal", "method": {"name": "r²SCAN", "program": "dft", "known_error": "In our tests on 21 metals, its reflectance near 633 nm missed the measured one by 4 percentage points in the median, but by 19 to 28 in copper, TiN and AuAl₂, and in an earlier test by 38 in VN."}, "notes": ["The spectrum is that of independent particles, without local fields or spin–orbit coupling. The free electrons' damping isn't calculated, but taken as 0.1 eV. The transitions between bands are smeared by 0.1 eV, and their lifetimes, which would smooth peaks and dips, are left out.", "A reflectance is a flat surface's at normal incidence, and the colour is that of its mirror reflection in daylight. They and ε are means over polarisations. The film is free-standing and has that mean ε, and the sunlight is AM1.5G. The sphere is far smaller than the wavelength, and a value for a range is a mean over photon energy. The dip is the lowest clear local minimum from 390 to 750 nm, and its place is only rough.", "The lowest plasmon is taken as the first energy at which ε₁ rises through zero with an ε₂ under 2, or under 5 if that zero is sharp. The strongest peak of energy loss can lie far higher. Over 8 eV ε₁ often grazes zero, so the plasmon can be many eV wide, and another zero could have counted. Its energy hasn't been tested against measurement."], "structure": {"cell": {"a": 5.158, "c": 5.194}, "sites": [["Ta", "1a", 0, 0, 0], ["Nb", "1d", 0, 0, 0.5], ["Nb", "4k", 0.2491, 0.5, 0.2546], ["Pt", "2g", 0, 0.5, 0.7597]], "relaxed_in": "r²SCAN", "starting_structure": "a calculated one from the Open Quantum Materials Database"}, "values": {"unscreened_plasma_energy_of_free_electrons_eV": 2.57, "least_unscreened_plasma_energy_over_polarisations_eV": 2.5, "polarisation_of_plasmon_and_onset": "none, as they are those of the mean ε", "lowest_plasmon_eV": 16.33, "interband_onset_eV": null, "reflectance_percent": {"450 nm": 68, "550 nm": 65, "633 nm": 65, "650 nm": 65}, "permittivity_at_633_nm": {"ε1": -4.9, "ε2": 35}, "dip_in_reflectance": {"wavelength_nm": 600, "reflectance_percent": 63}, "interband_ε2": {"0.5 eV": 112, "0.75 eV": 87, "1 eV": 60, "1.25 eV": 49, "1.5 eV": 47, "2 eV": 34, "3 eV": 18, "5 eV": 11}, "plasmonic_quality_−ε1/ε2_at_633_nm": 0.14, "colour_CIELAB": {"L*": 85, "a*": -1, "b*": -2, "C*": 2}, "sunlight_absorbed_by_an_opaque_piece_percent": 33, "daylight_through_a_10_nm_film_percent": 11, "width_of_hyperbolic_range_eV": 0.0, "absorption_of_a_small_sphere_in_water_um2_per_um3": {"400 to 700 nm": 9.4, "700 to 1350 nm": 3.0}, "mean_interband_ε2_from_800_to_2500_nm": 67}, "ground_state": {"method": "r²SCAN", "program": "dft", "energy_above_hull_meV_per_atom": 0, "magnetic_order": "none"}, "notes_on_the_results": {"notes": ["The free electrons' plasma energy is 2.57 eV (2.6 across c and 2.5 along c). The mean ε₁ first rises through zero at 0.60 eV, but with an ε₂ of 100 that is too damped to count as a plasmon. The lowest zero that is sharp, or has little loss, is the plasmon at 16.33 eV.", "Up to 8 eV, the mean ε₂ of the transitions between bands has a local peak of 13 at 4.6 eV. It is already over 1 at 0.3 eV, the lowest energy that is looked at, so no onset is given. A clear window, in which it stays under 1 just above the plasmon, is looked for only where the plasmon lies under 5 eV.", "The absorption of a small sphere of it in water has no strong, clear peak between 0.5 and 5 eV, but rises to 46 μm² per μm³ by 5 eV. The sphere's plasmon needs ε₁ near −3.5 and a small ε₂.", "From 4.23 eV to 4.55 eV, ε₁ is negative for one polarisation and positive for another, and that is the widest of several such stretches. But to count as hyperbolic it has to be larger in size than ε₂ in both, and no such range is 0.05 eV wide. Within that stretch it comes nearest at 4.33 eV, where ε is 0.50 + 11i across c and −0.50 + 10i along c."]}, "run_times": {"this_property": ["r²SCAN single point with independent-particle optics (8 atoms, 432 k-points, 141 bands, k·p interpolation between the k-points): 73 s on 4 vCPUs (AMD EPYC)."]}}